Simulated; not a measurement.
{"formula": "K2Na4Be2O5", "space_group": "P4_2/mnm", "property": "point defect", "of": {"defect": "O vacancy", "site": ["O", "2a", 0, 0, 0]}, "method": {"name": "r²SCAN supercell at one k-point, searched from several starting structures in PBEsol, corrected for its size, and set against HSE06's band edges", "program": "VASP 6.6.1, with our DFT code for the band edges and the permittivity, and pydefect 0.10.1 for the correction", "known_error": "Seven anion vacancies' levels were 0.6 eV from measured ones on average; formation energies were 0.5 eV off for Schottky and Frenkel pairs, nearly all in halides, and a like calculation of neutral oxygen vacancies was 0.8 eV off."}, "notes": ["The remaining notes are on the crystal's structure and ground state.", "The gap in r²SCAN is typically 20 to 30% too narrow, by our tests."], "caution": "Some of these results are doubtful; see the notes after them.", "values": {"host_band_gap_eV": 4.14, "stable_charges": [2, 1, 0], "further_charges_may_be_stable": true, "transition_levels": [{"charges": "+2/+1", "above_valence_band_eV": 2.07, "below_conduction_band_eV": 2.08}, {"charges": "+1/0", "above_valence_band_eV": 3.14, "below_conduction_band_eV": 1.01}], "formation_energy_with_fermi_level_at_valence_band_top_eV": {"+2": -2.79, "+1": -0.72, "0": 2.42}, "formation_energy_with_fermi_level_in_mid_gap_eV": 1.35, "growth_for_these_energies": {"favours_the_defect": "most", "chemical_potentials_from_elements_at_0_K_eV": {"O": -4.31}, "in_equilibrium_with": ["elemental K", "solid Na₂BeO₂ from the Materials Project"]}, "opposite_growth": {"chemical_potentials_from_elements_at_0_K_eV": {"O": -1.1}, "in_equilibrium_with": ["O₂ gas at 1000 K and 1 bar"], "adds_to_formation_energy_eV": 3.21}, "unpaired_electrons": {"+2": 0, "+1": 1, "0": 0}, "capture_of_a_carrier": {"charge_before": 2, "captures": "electron", "zero_phonon_line_eV": 2.08, "relaxation_energy_eV": 1.14, "mean_phonon_energy_meV": 48, "huang_rhys_factor": 23.7, "classical_barrier_to_nonradiative_capture_eV": 0.19, "emission_peak_if_radiative_eV": 0.94, "emission_width_at_300_K_eV": 0.65}}, "structure": {"cell": {"a": 5.923, "c": 9.948}, "sites": [["K", "4f", 0.32, 0.32, 0], ["Na", "4d", 0, 0.5, 0.25], ["Na", "4e", 0, 0, 0.2256], ["Be", "4g", 0.1873, 0.8127, 0], ["O", "2a", 0, 0, 0], ["O", "8j", 0.2257, 0.2257, 0.3619]], "relaxed_in": "r²SCAN", "starting_structure": "a calculated one from the Materials Project"}, "ground_state": {"method": "r²SCAN", "program": "our DFT code", "energy_above_hull_meV_per_atom": 0, "magnetic_order": "none"}, "notes_on_the_results": {"notes": ["Charges from +2 to 0 were calculated, in a supercell of 104 atoms whose images lie 11.8 Å apart. There, at one mean-value k-point, away from Γ, VASP relaxed eight defect structures with PBEsol, and then, with r²SCAN, the best at each charge that the defect held. A relaxation stops, often at its first step in the second functional, once it is predicted to gain under 4 meV more in the first or 8 meV in the second, and that gain is counted. One that runs out of steps may have up to 50 meV left. The size correction (after Kumagai and Oba) uses a static permittivity of 6.4 to 7.3 by axis. Of two sites it is on the one that is lowest at a charge of +2, by 0.04 eV in PBEsol. Its other charges were started only there, and on another site its levels may differ.", "Aligned by the mean electrostatic potential, HSE06's valence-band top lies 0.80 eV below r²SCAN's, and its conduction-band bottom 0.18 eV above r²SCAN's, whose gap is 3.17 eV with the supercell's settings. Unless it is said below, a deep level stays put while those edges move, so its depth changes by that edge's shift.", "At a charge of +2, its 2 nearest Be (at first 1.57 Å away) move about 0.4 Å outwards. At a charge of +1, with one unpaired electron and 86% of the atoms' spin on two K, four O and two Be, its 2 nearest Be (at first 1.57 Å away) move about 0.2 Å outwards. At a charge of 0, its 2 nearest Be (at first 1.57 Å away) move about 0.1 Å outwards.", "At a charge of +2 the defect can capture an electron from the conduction-band bottom, which frees 2.08 eV. The atoms then move, by 2.4 amu^½ Å in mass-weighted distance, and give 1.14 eV to phonons, so the emission peaks at 0.94 eV. Of that relaxation, 0.43 eV is the correction for the cell's size, mostly for the ions' polarisation beyond it. The motion and its forces are only those within the cell. By the forces that set off that motion, the phonons' mean energy is 48 meV, and so the Huang–Rhys factor is 24. That makes the band 0.55 eV wide at half its height in the cold, and 0.65 eV at 300 K. The two states' parabolas cross 0.19 eV up, which is the classical barrier to capture without light. Any error in HSE06's gap passes into these energies. Stiff modes rule the phonons' mean energy, so the Huang–Rhys factor is a lower bound. In our tests in GaN, this method's emission peaks were 0.15 to 0.9 eV too low.", "No run was made at a negative charge, since the search stops where PBEsol shows no level of the defect's own for more electrons, so such a state isn't ruled out.", "O₂ is taken as no richer than at 1000 K and 1 bar, and all else is at 0 K. With the Fermi level less than 1.40 eV above the valence-band top its energy is below zero, so it would form until it had pushed the Fermi level back.", "HSE06 often makes so wide a gap too narrow, by a few tenths of an eV or, in the widest, by over 2 eV, so levels may lie further from one edge or both than is given, and one just inside the true gap may be missed. The edges' error also passes into the formation energies of charged states, and of those with a shallow or localised carrier."]}, "run_times": {"this_property": ["Our DFT code, r²SCAN single point (26 atoms, 36 k-points): 16 s on 4 vCPUs (Intel Xeon).", "Our DFT code, HSE06 single point with band energies (26 atoms, 18 k-points, bands at 1 k-point): 33 s on 16 vCPUs (AMD EPYC).", "Our DFT code, r²SCAN single point with band energies (26 atoms, 75 k-points, bands at 4 k-points): 12 s on 4 vCPUs (Intel Xeon).", "Our DFT code, r²SCAN DFPT Γ-point phonons, permittivity and Born charges with their ground state (26 atoms, 36 k-points, further k-points of its own for the field's response): 37 s on 16 vCPUs (AMD EPYC).", "pydefect, finite-size charge corrections, 9 runs: 2 to 3 s each on 4 vCPUs, summing to 22 s.", "Its runs, timed or not, include those on the perfect crystal, and any on an element, but not those behind its hull of competing phases."]}}